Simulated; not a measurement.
{"formula": "SrPbGeO4", "space_group": "P2_12_12_1", "property": "elastic stiffness", "method": {"name": "r²SCAN, from the stresses under strains of about 1% with the atoms relaxed, at 0 K", "program": "dft", "known_error": "In our tests of r²SCAN on semiconductors and insulators without moments, the bulk modulus was typically 6% from the measured one (167 crystals), and the shear modulus 4%, mostly too high (57)."}, "notes": ["The constants are the independent ones, in Voigt's notation, with x along a and y in the plane of a and b.", "The first three moduli are a polycrystal's, as Hill's means of Reuss's and Voigt's bounds, and they give the sound speeds and the Debye temperature. The hydrostatic bulk modulus is a single crystal's, in the limit of zero pressure. The minimum conductivity is Cahill's estimate of what vibrations alone would carry in the same solid fully disordered, at high temperature, and isn't the crystal's.", "An elastically stable crystal can still have unstable vibrations.", "The values leave out spin–orbit coupling.", "The remaining notes are on the crystal's structure and ground state.", "The gap in r²SCAN is typically 20 to 30% too narrow, by our tests.", "With spin–orbit coupling a gap in r²SCAN is usually too narrow, so it needn't be nearer the real one than the gap without."], "structure": {"cell": {"a": 6.008, "b": 7.323, "c": 9.966}, "sites": [["Sr", "4a", 0.0209, 0.2484, 0.2075], ["Pb", "4a", 0.0681, 0.4371, 0.592], ["Ge", "4a", 0.0247, 0.9634, 0.587], ["O", "4a", 0.0458, 0.5607, 0.0693], ["O", "4a", 0.1075, 0.7374, 0.5499], ["O", "4a", 0.2114, 0.4898, 0.8082], ["O", "4a", 0.2493, 0.9455, 0.1738]], "relaxed_in": "r²SCAN", "starting_structure": "a calculated one from the Materials Project"}, "values": {"bulk_modulus_GPa": 64.4, "shear_modulus_GPa": 38.1, "young_modulus_GPa": 95.4, "poisson_ratio": 0.25, "elastically_stable": true, "elastic_constants_GPa": {"C11": 115, "C12": 28.9, "C13": 49.7, "C22": 106, "C23": 37.0, "C33": 136, "C44": 38.6, "C55": 44.0, "C66": 29.8}, "density_g_per_cm3": 6.54, "hydrostatic_bulk_modulus_GPa": 63.6, "bulk_modulus_bounds_GPa": [63.6, 65.2], "shear_modulus_bounds_GPa": [37.6, 38.5], "universal_anisotropy_index": 0.14, "bulk_over_shear_modulus": 1.69, "young_moduli_along_x_y_z_GPa": [94.2, 93.1, 108], "linear_compressibilities_along_x_y_z_per_TPa": [5.48, 6.73, 3.53], "longitudinal_sound_speed_km_per_s": 4.2, "transverse_sound_speed_km_per_s": 2.41, "mean_sound_speed_km_per_s": 2.68, "debye_temperature_K": 319, "minimum_lattice_thermal_conductivity_W_per_m_K": 0.8}, "ground_state": {"method": "r²SCAN", "program": "dft", "energy_above_hull_meV_per_atom": 0, "magnetic_order": "none"}, "run_times": {"this_property": ["r²SCAN relaxation in a fixed cell for the elastic constants, 5 runs (28 atoms, 54 k-points): from 78 s (1 step) to 6.6 min (5 steps) on 4 vCPUs, summing to 16 min.", "r²SCAN relaxation in a fixed cell for the elastic constants (28 atoms, 54 k-points, 6 steps): 40 s on 16 vCPUs (AMD EPYC).", "r²SCAN relaxation in a fixed cell for the elastic constants (28 atoms, 54 k-points, 5 steps): 5 s on one H100 GPU.", "Together these used 74 vCPU-minutes and 5 s of an H100."]}}